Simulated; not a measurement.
{"formula": "ScHfPSe", "space_group": "R3m", "property": "optical response and colour of a metal", "method": {"name": "r²SCAN", "program": "dft", "known_error": "In our tests on 21 metals, its reflectance near 633 nm missed the measured one by 4 percentage points in the median, but by 19 to 28 in copper, TiN and AuAl₂, and in an earlier test by 38 in VN."}, "notes": ["The spectrum is that of independent particles, without local fields or spin–orbit coupling. The free electrons' damping isn't calculated, but taken as 0.1 eV. The transitions between bands are smeared by 0.1 eV, and their lifetimes, which would smooth peaks and dips, are left out.", "A reflectance is a flat surface's at normal incidence, and the colour is that of its mirror reflection in daylight. They and ε are means over polarisations. The film is free-standing and has that mean ε, and the sunlight is AM1.5G. The sphere is far smaller than the wavelength, and a value for a range is a mean over photon energy. The dip is the lowest clear local minimum from 390 to 750 nm, and its place is only rough.", "The lowest plasmon is taken as the first energy at which ε₁ rises through zero with an ε₂ under 2, or under 5 if that zero is sharp. The strongest peak of energy loss can lie far higher. Over 8 eV ε₁ often grazes zero, so the plasmon can be many eV wide, and another zero could have counted. Its energy hasn't been tested against measurement."], "values": {"unscreened_plasma_energy_of_free_electrons_eV": 1.91, "least_unscreened_plasma_energy_over_polarisations_eV": 1.28, "polarisation_of_plasmon_and_onset": "across c", "lowest_plasmon_eV": 19.24, "interband_onset_eV": null, "reflectance_percent": {"450 nm": 32, "550 nm": 36, "633 nm": 47, "650 nm": 49}, "permittivity_at_633_nm": {"ε1": 0.34, "ε2": 10}, "dip_in_reflectance": {"wavelength_nm": 490, "reflectance_percent": 31}, "interband_ε2": {"0.5 eV": 79, "0.75 eV": 46, "1 eV": 32, "1.25 eV": 22, "1.5 eV": 17, "2 eV": 9.9, "3 eV": 8.7, "5 eV": 9.2}, "colour_CIELAB": {"L*": 68, "a*": 8, "b*": 7, "C*": 11}, "sunlight_absorbed_by_an_opaque_piece_percent": 51, "daylight_through_a_10_nm_film_percent": 44, "width_of_hyperbolic_range_eV": 0.0, "absorption_of_a_small_sphere_in_water_um2_per_um3": {"400 to 700 nm": 19, "700 to 1350 nm": 6.9}, "mean_interband_ε2_from_800_to_2500_nm": 36}, "structure": {"cell": {"a": 3.7, "c": 19.572}, "sites": [["Sc", "3a", 0, 0, 0], ["Hf", "3a", 0, 0, 0.1898], ["P", "3a", 0, 0, 0.5933], ["Se", "3a", 0, 0, 0.7649]], "relaxed_in": "r²SCAN", "starting_structure": "a calculated one from the Alexandria database"}, "ground_state": {"method": "r²SCAN", "program": "dft", "energy_above_hull_meV_per_atom": 101, "magnetic_order": "none"}, "notes_on_the_results": {"notes": ["The free electrons' plasma energy is 1.91 eV (2.1 across c and 1.3 along c). The plasmon is given for light polarised across c, where the crystal conducts best. That polarisation's ε₁ first rises through zero at 0.21 eV, but with an ε₂ of 73 that is too damped to count as a plasmon. The lowest zero that is sharp, or has little loss, is the plasmon at 19.24 eV.", "Up to 8 eV, the mean ε₂ of the transitions between bands has local peaks of 78 at 0.5 eV and 11 at 4.1 eV. For light polarised across c, the ε₂ of the transitions between bands is already over 1 at 0.3 eV, the lowest energy that is looked at, so no onset is given. A clear window, in which it stays under 1 just above the plasmon, is looked for only where the plasmon lies under 5 eV.", "At 633 nm, by axis, ε is −3.3 + 8.6i across c and 7.6 + 13i along c. Depending on the polarisation, it reflects 50% across c and 41% along c, a contrast of 8 points by the unrounded values.", "Between 0.5 and 5 eV, a small sphere of it in water absorbs with its most prominent peak at 2.20 eV, where its cross-section for each volume is 23 μm² per μm³ and ε is −0.01 + 6.6i for the polarisation that absorbs most. By 5 eV that cross-section has risen further, to 46. The sphere's plasmon needs ε₁ near −3.5 and a small ε₂.", "From 0.60 eV to 2.20 eV, ε₁ is negative for one polarisation and positive for another, and that is the widest of several such stretches. But to count as hyperbolic it has to be larger in size than ε₂ in both, and no such range is 0.05 eV wide. Within that stretch it comes nearest at 1.84 eV, where ε is −5.1 + 11i across c and 6.6 + 13i along c."]}, "run_times": {"this_property": ["r²SCAN single point with independent-particle optics (4 atoms, 864 k-points, 64 bands, k·p interpolation between the k-points): 35 s on 4 vCPUs (AMD EPYC)."]}}